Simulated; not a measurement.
{"formula": "MgZn5", "space_group": "P6/mmm", "property": "plasma frequency and Fermi velocity", "method": {"name": "r²SCAN", "program": "The DFT code and BoltzTraP2 26.3.1", "known_error": "In our tests on 28 metals, its plasma frequencies missed the measured ones by 13% in the median and were mostly too high, most of all in the magnets Fe and FeSn, at 1.7 and 2.6 times the measured."}, "notes": ["BoltzTraP2 interpolated the bands from 444 irreducible k-points. The sums over the Fermi surface are at 300 K, without spin–orbit coupling. The plasma frequency is Drude's, unscreened. All electrons are taken to have one mean free path λ, which isn't calculated. Correlations that make electrons heavier are left out."], "values": {"plasma_frequency_eV": 7.32, "rms_fermi_velocity_1e5_m_per_s": 10.2, "resistivity_times_mean_free_path_1e-16_ohm_m2": 10.3, "lowest_plasma_frequency_eV": 7.24, "highest_plasma_frequency_eV": 7.49, "resistivity_times_mean_free_path_along_best_axis_1e-16_ohm_m2": 9.94, "resistivity_times_mean_free_path_along_worst_axis_1e-16_ohm_m2": 10.5}, "structure": {"cell": {"a": 5.117, "c": 4.201}, "sites": [["Mg", "1a", 0, 0, 0], ["Zn", "2c", "1/3", "2/3", 0], ["Zn", "3g", 0.5, 0, 0.5]], "relaxed_in": "r²SCAN", "starting_structure": "a calculated one from the Alexandria database"}, "ground_state": {"method": "r²SCAN", "program": "dft", "energy_above_hull_meV_per_atom": 58, "magnetic_order": "none"}, "notes_on_the_results": {"notes": ["The plasma frequency is 7.24 eV in the ab plane and 7.49 along c, with a root mean square of 7.32. On their own k-mesh, these sums have 0.31 states per eV and atom at the Fermi level.", "The resistivity times λ is 10.5 × 10⁻¹⁶ Ω m² in the ab plane and 9.94 along c, with a harmonic mean of 10.3.", "The remaining notes are on the crystal's structure and ground state.", "The crystal's relaxation began in space group P-62m with 6 atoms in the primitive cell, and ended within 0.03 Å of the higher symmetry of space group P6/mmm."]}, "run_times": {"this_property": ["r²SCAN single point with band energies, 4 runs (6 atoms, 640 k-points): from 12 s (bands at 72 k-points) to 36 s (bands at 320 k-points) on 4 vCPUs (Intel Xeon), summing to 1.8 min.", "r²SCAN single point with band energies (6 atoms, 640 k-points, bands at 444 k-points): 4 s on 16 vCPUs (AMD EPYC).", "BoltzTraP2, band interpolation and Boltzmann transport, 3 runs (6 atoms, 5 bands): from 8 s (189 irreducible k-points) to 10 s (72 irreducible k-points) on 4 vCPUs (AMD EPYC), summing to 27 s.", "Together these used 10 vCPU-minutes."]}}